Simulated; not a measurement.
{"formula": "BaSr2Bi2", "space_group": "P-3m1", "property": "Seebeck coefficient against doping and temperature", "of": {"carriers": "holes"}, "method": {"name": "Boltzmann equation at a constant relaxation time, on HSE06's bands with spin–orbit coupling, as our own script fitted them to its levels and r²SCAN's", "program": "The DFT code and BoltzTraP2 26.3.1", "known_error": "In our only tests with gaps over 1 eV in r²SCAN, on three oxides and TiCoSb, whose gaps reach 2.2 eV, it fell short of all 14 measured coefficients, typically by a third. Our checks add no k-points between the lines that a note describes, so a value can occasionally be off by several times what they show, above all where many bands cross near an edge, as in a supercell."}, "notes": ["Each mass is that of one parabolic band with as many holes and the same conductivity or Seebeck coefficient. Those are of the holes alone, and count the undoped crystal's own among them.", "The values without an axis are for grains of all orientations side by side.", "While one sign of carrier conducts, the coefficient depends on how the relaxation time changes with energy, and not on its length. The second set of values has scattering in proportion to the density of states, which in doped crystals missed measurements by more, nearly always falling short, and sometimes had the wrong sign.", "Doping only moves the Fermi level in the static crystal's bands, which is crude at 10²¹ per cm³. Phonon drag and polarons are left out, and whether the crystal can be so doped or so heated isn't calculated.", "The remaining notes are on the crystal's structure and ground state.", "Without spin–orbit coupling, the gap in r²SCAN+rVV10 of a compound of Pb, Bi or Po can be far wider than the real one, as it is in PbTe and Bi₂Te₃.", "With spin–orbit coupling a gap in r²SCAN+rVV10 is usually too narrow, so it needn't be nearer the real one than the gap without."], "caution": "Some of these results are doubtful; see the notes after them.", "values": {"net_doping_per_cm3": [1e+18, 1e+19, 1e+20, 1e+21], "seebeck_coefficient_microvolt_per_K": {"300 K": [442, 252, 102, 57], "600 K": [572, 376, 199, 92], "900 K": [597, 461, 273, 122]}, "seebeck_coefficient_with_scattering_by_density_of_states_microvolt_per_K": {"300 K": [355, 168, 36, -38], "600 K": [474, 279, 100, -22], "900 K": [211, 352, 166, 13]}, "seebeck_coefficient_by_axis_microvolt_per_K": {"a": {"300 K": [466, 283, 153, 92], "600 K": [649, 454, 275, 134], "900 K": [624, 530, 338, 160]}, "c": {"300 K": [436, 246, 88, 11], "600 K": [544, 347, 163, 34], "900 K": [579, 417, 226, 68]}}, "conductivity_over_relaxation_time_1e18_per_ohm_m_s": {"300 K": [0.061, 0.58, 4.3, 17], "600 K": [0.036, 0.35, 3.0, 15], "900 K": [0.023, 0.22, 2.0, 13]}, "conductivity_over_relaxation_time_by_axis_1e18_per_ohm_m_s": {"a": {"300 K": [0.016, 0.16, 1.5, 15], "600 K": [0.015, 0.14, 1.4, 13], "900 K": [0.014, 0.13, 1.3, 11]}, "c": {"300 K": [0.15, 1.4, 9.9, 22], "600 K": [0.078, 0.76, 6.0, 19], "900 K": [0.042, 0.4, 3.5, 16]}}, "undoped_seebeck_coefficient_microvolt_per_K": {"600 K": -492, "900 K": -367}, "undoped_seebeck_coefficient_with_scattering_by_density_of_states_microvolt_per_K": {"600 K": -828, "900 K": -543}, "undoped_seebeck_coefficient_by_axis_microvolt_per_K": {"a": {"600 K": -753, "900 K": -490}, "c": {"600 K": -175, "900 K": -198}}, "undoped_conductivity_over_relaxation_time_1e18_per_ohm_m_s": {"600 K": 0.00018, "900 K": 0.01}, "undoped_conductivity_over_relaxation_time_by_axis_1e18_per_ohm_m_s": {"a": {"600 K": 0.00015, "900 K": 0.0088}, "c": {"600 K": 0.00025, "900 K": 0.013}}, "undoped_carriers_of_each_sign_per_cm3": {"600 K": 1300000000000000.0, "900 K": 1.2e+17}, "fermi_level_below_the_valence_band_top_eV": {"300 K": [-0.07, 0.0, 0.09, 0.24], "600 K": [-0.21, -0.09, 0.04, 0.21], "900 K": [-0.4, -0.23, -0.04, 0.17]}, "conductivity_mass_in_electron_masses": {"300 K": [0.46, 0.48, 0.66, 1.6], "600 K": [0.79, 0.81, 0.95, 1.9], "900 K": [1.3, 1.3, 1.4, 2.2]}, "seebeck_mass_in_electron_masses": {"300 K": [0.67, 0.69, 0.8, 1.9], "600 K": [0.92, 0.93, 1.0, 1.6], "900 K": [1.2, 1.2, 1.3, 1.5]}, "highest_power_factor_over_relaxation_time_1e10_W_per_m_K2_s": {"300 K": 5.6, "600 K": 13, "900 K": 20}, "doping_at_that_power_factor_per_cm3": {"300 K": 1e+21, "600 K": 6e+20, "900 K": 5e+20}, "seebeck_coefficient_at_that_power_factor_microvolt_per_K": {"300 K": 57, "600 K": 112, "900 K": 157}, "with_a_coefficient_of_at_least_100_microvolt_per_K": {"highest_power_factor_over_relaxation_time_1e10_W_per_m_K2_s": {"300 K": 4.9}, "doping_at_that_power_factor_per_cm3": {"300 K": 5e+19}, "seebeck_coefficient_at_that_power_factor_microvolt_per_K": {"300 K": 143}}, "gap_of_these_bands_eV": 1.01}, "structure": {"cell": {"a": 5.523, "c": 8.289}, "sites": [["Ba", "1a", 0, 0, 0], ["Sr", "2d", "1/3", "2/3", 0.3486], ["Bi", "2d", "1/3", "2/3", 0.768]], "relaxed_in": "r²SCAN+rVV10", "starting_structure": "a calculated one from the Alexandria database"}, "ground_state": {"method": "r²SCAN+rVV10", "program": "dft", "energy_above_hull_meV_per_atom": 6, "magnetic_order": "none"}, "notes_on_the_results": {"notes": ["The bands are r²SCAN's, corrected by a fit to HSE06's own levels at 45 k-points. Near the edges the fit misses a point that is left out of it by about 7 meV, on average.", "The bands have a gap of 1.01 eV, against a gap of 1.06 eV in r²SCAN with spin–orbit coupling.", "Within 0.3 eV of their top, the valence bands have maxima at Γ (one valley) and at A (one valley, 0.24 eV lower). Valleys with a barrier of under 15 meV between them count as one. Where two bands cross, the interpolation can make the crossing look like a valley.", "The sums count the calculated bands' states within 1.2 eV of the band edges, with BoltzTraP2's limit on the Fermi function's argument (fd._FD_XMAX) set to 60. For the second set, our script finds the mean squared velocity at each energy in bins of 0.005 meV, on up to eight randomly shifted k-meshes.", "BoltzTraP2 interpolated the bands from 272 k-points that symmetry leaves distinct, and misses further points near the edges by about 2 meV. The crystal's lattice planes lie up to 8.3 Å apart, so each k-point near a band edge was put on a line of 20 across the zone, at right angles to those planes. As a check, the sums were repeated with lines of half as many, and with a Fourier series that is smoother from one line to the next, each time with other random shifts. That changes the given tables of Seebeck coefficients and conductivities by 1% or less, with a coefficient's size taken as at least 86 μV/K and at most 500.", "The undoped crystal's own electrons and holes change the coefficient by 10 μV/K or more up to 10¹⁸ per cm³ at 900 K, and the second set's often at heavier doping and lower temperature too. Those values hang on the gap, and on giving electrons and holes the same relaxation time.", "The undoped values hang on the gap, and the coefficient above all on the assumption that electrons and holes have the same relaxation time. At 600 K they hold only for a perfect crystal, since a real one's defects can outnumber so few carriers. At 300 K so few carriers cross the gap that they aren't given.", "The highest power factor is sought among the dopings of 10¹⁷ to 10²¹ per cm³ that give the coefficient the carriers' own sign, and leave the Fermi level within 0.5 eV of the gap. At 300 K it is still rising at one of those limits. At 300 K its coefficient is under 100 μV/K in size, so the carriers' own conduction of heat would leave a poor thermoelectric."]}, "run_times": {"this_property": ["r²SCAN single point, 2 runs (5 atoms): 6 s (48 k-points) and 8 s (240 k-points) on 4 vCPUs (AMD EPYC).", "r²SCAN single point with band energies, 2 runs (5 atoms, 48 k-points): 5 s (bands at 9 k-points) and 8 s (bands at 38 k-points) on 4 vCPUs (AMD EPYC).", "r²SCAN+SOC single point with band energies, 2 runs (5 atoms, 48 k-points): 9 s (bands at 31 k-points) and 20 s (bands at 86 k-points) on 16 vCPUs (AMD EPYC).", "r²SCAN+SOC single point with band energies, 4 runs (5 atoms, 48 k-points): from 9 s (bands at 3 k-points) to 14 s (bands at 12 k-points) on 4 vCPUs (AMD EPYC), summing to 46 s.", "Gaussian-process model of a hybrid's correction to the bands, 3 runs: 1 s each on 4 vCPUs (Intel Xeon), summing to 3 s.", "HSE06+SOC single point with band energies, 2 runs (5 atoms, 36 k-points, light settings): 72 s (bands at 17 k-points) and 74 s (bands at 21 k-points) on 16 vCPUs (AMD EPYC).", "r²SCAN+SOC single point with band energies, 2 runs (5 atoms, 48 k-points): 18 s (bands at 106 k-points) and 18 s (bands at 105 k-points) on 16 vCPUs (Intel Xeon).", "BoltzTraP2, band interpolation and Boltzmann transport, 3 runs (5 atoms, 6 bands): from 7 s (182 irreducible k-points) to 13 s (272 irreducible k-points) on 4 vCPUs (AMD EPYC), summing to 30 s.", "BoltzTraP2, band interpolation and search for valleys (5 atoms, 6 bands, 67 irreducible k-points): 4 s on 4 vCPUs (AMD EPYC).", "Together these used 64 vCPU-minutes."]}}